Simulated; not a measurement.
{"formula": "Sr6GaRu2O12", "space_group": "C2/m", "property": "lattice thermal conductivity", "of": {"temperature_K": 300}, "method": {"name": "the phonons' Boltzmann equation with three-phonon, four-phonon and isotope scattering but none by electrons or spins, and wave-like tunnelling between branches, on forces from r²SCAN", "program": "The DFT code, phono3py 4.13 and FourPhonon 1.3, with our own scripts for the force constants", "known_error": "In our test on six metals, against the lattice's part in published calculations that have the electrons' scattering, three came within 15% and three were about 2 to 4 times too high, and four carbides and nitrides that we checked for their high values were 4 to 9 times too high."}, "notes": ["The crystal is taken as perfectly ordered, and any mixing of its elements on one kind of site, as in a solid solution, would usually lower the conductivity, and greatly if their masses differ widely.", "The conductivity is a mean over directions, for the perfect lattice as it is at 0 K, whether or not that survives to this temperature.", "The force constants were fitted to the forces in 70 randomly displaced supercells, without the long-range forces of Born charges, which need a gap.", "The forces are those of the ferromagnetic state that was calculated, at 0 K. Heat that the spins carry is left out, and so is their scattering of phonons. That scattering would lower the lattice's part, above all where the spins are disordered.", "In r²SCAN the crystal has no gap, or one of under 0.1 eV. Heat that electrons carry, which is most of a good metal's, is left out, and so is their scattering of phonons. In our test, InAs, InSb and black phosphorus, whose calculated gaps are under 0.1 eV, came within 13% of their measured conductivities. Cu, TiC and θ-TaN came within 15% of the lattice's part in published calculations that have that scattering, but W was 4 times as high. Al was about 2 to 3.5 times as high as published even without it. TiN, HfN, TaC and NbC, which were checked for their high values, were 4 to 9 times as high as published lattice parts.", "The strongest bonds set the cubic forces' share, which says little of a loosely held atom.", "The carriers' medians are weighted by the heat that each mode carries, and that of the free path needn't be the product of the other two. These medians follow whichever modes still carry the heat, so more scattering can raise them.", "Branches are counted from the lowest at each wavevector.", "The phonons' mesh has 294 wavevectors, and a listed mode's share of the heat is that of all its equivalent wavevectors together. The modes nearest Γ also stand for the longer waves that the mesh misses, so their shares, and those of the lowest frequencies, depend on the mesh.", "Tunnelling between branches is in the conductivity, and is left out of the shares of the heat and of the medians.", "This cell is nearly made up of copies of a smaller one, whose branches it folds together, so tunnelling's share isn't settled. In our test, on structures that a learned potential relaxed and with its forces, practically pure MgO, Si and AlN in cells of 16 to 64 atoms got 11 to 25% less conductivity than in their own cells, and up to 22% of it counted as tunnelling, against under 1%.", "An element's sites are numbered in the order in which the structure lists them.", "The heat capacity and the diffusivity too are the vibrations' alone.", "The supercells' electrons are smeared by 0.2 eV, which weakens any anomaly that comes from the Fermi surface.", "Wavevectors q are in the reciprocal axes of the conventional cell.", "The remaining notes are on the crystal's structure and ground state.", "Without a U, r²SCAN can turn an insulating oxide or halide with moments into a metal.", "r²SCAN can give a metal moments that are too large, or that the real one lacks, and can choose the wrong order."], "caution": "The crystal's structure or ground state is in some doubt; see the notes after the results.", "values": {"conductivity_W_per_m_K": 3.6, "conductivity_by_axis_W_per_m_K": {"a": 3.6, "b": 3.7, "c": 3.8}, "principal_conductivities_W_per_m_K": [3.5, 3.7, 3.8], "isotopically_pure_conductivity_W_per_m_K": 3.7, "conductivity_in_100_nm_grains_W_per_m_K": 2.7, "conductivity_by_axis_within_one_100_nm_grain_W_per_m_K": {"a": 2.7, "b": 2.9, "c": 2.6}, "frequency_below_which_heat_is_carried_in_100_nm_grains_cm-1": {"50%": 71, "90%": 227}, "percent_of_heat_by_the_lowest_three_branches_in_100_nm_grains": 62, "lattice_thermal_diffusivity_mm2_per_s": 1.4, "isochoric_heat_capacity_MJ_per_m3_K": 2.52, "heat_carriers": {"median_free_path_nm": 29, "median_speed_km_per_s": 3.1, "median_lifetime_ps": 9.0, "percent_of_heat_capacity_that_carries_half_the_heat": 0.55}, "frequency_below_which_heat_is_carried_cm-1": {"50%": 61, "90%": 192}, "percent_of_heat_by_frequency_cm-1": {"0 to 50": 39, "50 to 100": 39, "100 to 150": 8, "150 to 200": 6, "200 to 250": 3, "250 to 300": 1, "over 300": 5}, "percent_of_heat_by_branch": {"1": 25, "2": 24, "3": 23, "4": 2, "5": 3, "6": 1, "7 to 63": 22}, "modes_that_carry_the_most_heat": [{"branch": 3, "at": "q = (0, 1/7, 1/7)", "equivalent_wavevectors": 4, "frequency_cm-1": 69, "speed_km_per_s": 5.6, "lifetime_ps": 12, "percent_of_heat": 3.8}, {"branch": 3, "at": "q = (1/3, 0, −1/7)", "equivalent_wavevectors": 2, "frequency_cm-1": 50, "speed_km_per_s": 5.9, "lifetime_ps": 21, "percent_of_heat": 3.8}, {"branch": 3, "at": "q = (1/3, 0, 0)", "equivalent_wavevectors": 2, "frequency_cm-1": 44, "speed_km_per_s": 5.8, "lifetime_ps": 20, "percent_of_heat": 3.5}, {"branch": 3, "at": "q = (0, 0, 1/7)", "equivalent_wavevectors": 2, "frequency_cm-1": 50, "speed_km_per_s": 6.3, "lifetime_ps": 16, "percent_of_heat": 3.4}, {"branch": 3, "at": "q = (0, 1/7, 0)", "equivalent_wavevectors": 2, "frequency_cm-1": 50, "speed_km_per_s": 5.5, "lifetime_ps": 14, "percent_of_heat": 2.9}, {"branch": 1, "at": "q = (0, 0, 1/7)", "equivalent_wavevectors": 2, "frequency_cm-1": 25, "speed_km_per_s": 3.1, "lifetime_ps": 52, "percent_of_heat": 2.7}, {"branch": 2, "at": "q = (0, 0, 1/7)", "equivalent_wavevectors": 2, "frequency_cm-1": 26, "speed_km_per_s": 3.2, "lifetime_ps": 48, "percent_of_heat": 2.7}, {"branch": 1, "at": "q = (0, 1/7, 0)", "equivalent_wavevectors": 2, "frequency_cm-1": 28, "speed_km_per_s": 3.2, "lifetime_ps": 32, "percent_of_heat": 2.2}], "heat_capacity_weighted_anharmonic_linewidth_percent_of_frequency": 3.2, "cubic_forces_at_classical_thermal_displacements_percent_of_harmonic": 16, "four_phonon_percent_of_heat_carrying_phonons_scattering": 12, "tunnelling_percent_of_conductivity": null}, "structure": {"cell": {"a": 16.645, "b": 5.549, "c": 6.812, "beta": 114}, "sites": [["Sr", "4i", 0.1154, 0, 0.7093], ["Sr", "4i", 0.2109, 0, 0.2858], ["Sr", "4i", 0.4523, 0, 0.7158], ["Ga", "2a", 0, 0, 0], ["Ru", "4i", 0.3337, 0, 0.0006], ["O", "4e", 0.25, 0.25, 0], ["O", "4i", 0.0529, 0, 0.3166], ["O", "4i", 0.2794, 0, 0.681], ["O", "4i", 0.3857, 0, 0.3191], ["O", "8j", 0.0839, 0.2528, -0.0003]], "relaxed_in": "r²SCAN", "starting_structure": "a guess, made by putting other elements into another crystal's structure, and relaxing or resizing it with learned potentials"}, "ground_state": {"method": "r²SCAN", "program": "dft", "energy_above_hull_meV_per_atom": 1, "magnetic_order": "ferromagnetic", "kind_of_order_is_decided_in_this_method": false}, "notes_on_the_results": {"notes": ["The direction of the lowest principal value lies 10° from the normal to b and c.", "The conductivity would be 15% higher without four-phonon scattering, and unchanged in the relaxation-time approximation.", "Our own correction for the longest sound waves, which phono3py's mesh samples poorly, gives 15% of the conductivity.", "The grains' walls are taken to scatter every phonon. The conductivity in grains includes 0.52 W/(m K) of tunnelling, which was calculated again with the walls' scattering added to the modes' widths. The values by axis within one grain include tunnelling.", "Tunnelling isn't calculated again for the mean values without four-phonon scattering and with one isotope of each element, but is held at 0.52 W/(m K).", "By the fitted force constants, the lowest optical mode at Γ is 86 cm⁻¹, with 53% of its kinetic energy on Sr (29% on Sr2 and 22% on Sr1) and 37% on O (11% on O1 and 10% on O4); and the lowest mode of the waves that double the cell, at the zone-boundary point q = (1, 0, 0), is 65 cm⁻¹, moving the atoms mostly along c, with 55% of its kinetic energy on Sr (37% on Sr2), 25% on Ru and 20% on O. A mode can be low because its atoms are heavy, so these shares needn't show which atom is held most loosely.", "A separate calculation of its harmonic spectrum, by frozen waves, found no imaginary mode at its own wavevectors.", "The remaining notes are on the crystal's structure and ground state.", "The magnetic order is undecided, since the lowest states are too close to rank with confidence.", "The ground state leaves out spin–orbit coupling, which is strong on Ru, and can change or remove the moments, and with them the order and any gap."]}, "run_times": {"this_property": ["Drawing of randomly displaced supercells: 2 s on 4 vCPUs (AMD EPYC).", "r²SCAN single point, 74 runs (spin-polarised): from 38 s (63 atoms, 18 k-points) to 5.5 min (105 atoms, 18 k-points) on 16 vCPUs, summing to 2.4 h.", "phono3py and FourPhonon, phonon Boltzmann transport with three-phonon scattering and randomly sampled four-phonon processes, after a fit of force constants to given forces (21 atoms, 294 three-phonon q-points): 8.6 min on 16 vCPUs (Intel Xeon).", "Together these used 41 vCPU-hours."]}}